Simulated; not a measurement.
{"formula": "Li4Co5SnO12", "space_group": "C2/m", "property": "refractive index and optical absorption", "method": {"name": "r²SCAN+U by independent particles, moved to HSE06's gap, without excitons, local fields, phonons or spin–orbit coupling", "program": "dft", "known_error": "We have no test on magnets, and in our tests on 54 other crystals with direct gaps over 1.2 eV, it missed the refractive index measured below the gap by 3% on average."}, "notes": ["In a magnet one shift for all transitions is crude, and those within an ion's own shell, which colour many such crystals, are missing.", "The onsets share the error of HSE06's gap. In our tests on 44 magnetic insulators of 3d metals, HSE06 missed the measured gap, mostly an edge of absorption, by 0.7 eV on average, and was usually too wide.", "The remaining notes are on the crystal's structure and ground state.", "In our tests on oxides, the gap in r²SCAN with a U missed measured ones by 0.5 eV on average, and was about as often too wide as too narrow.", "r²SCAN+U can choose the wrong magnetic order, or give one to a crystal that really has none."], "values": {"refractive_index_at_long_wavelengths": 2.28, "electronic_permittivity": 5.18, "refractive_index_at_589_nm": 2.43, "refractive_index_at_589_nm_by_polarisation": {"perpendicular to the ab plane": 2.17, "along a": 2.53, "along b": 2.57}, "birefringence_at_long_wavelengths": 0.311, "birefringence_at_589_nm": 0.395, "abbe_number": 8.1, "onset_of_direct_absorption_at_1_per_μm_eV": 2.81, "onset_above_band_gap_eV": 0.0, "onset_of_direct_absorption_at_10_per_μm_eV": 3.0, "direct_absorption_at_589_nm_per_μm": 0, "efficiency_of_an_ideal_solar_cell_0.5_μm_thick_by_direct_absorption_percent": 7.0}, "structure": {"cell": {"a": 4.94, "b": 8.56, "c": 9.795, "beta": 99.63}, "sites": [["Li", "8j", 0.0855, 0.1665, 0.7569], ["Co", "2a", 0, 0, 0], ["Co", "4g", 0, 0.3343, 0], ["Co", "4h", 0, 0.1667, 0.5], ["Sn", "2d", 0, 0.5, 0.5], ["O", "4i", 0.108, 0, 0.3905], ["O", "4i", 0.289, 0, 0.8986], ["O", "8j", 0.1414, 0.3221, 0.3902], ["O", "8j", 0.1945, 0.1679, 0.1007]], "relaxed_in": "r²SCAN+U (U = 2.3 eV on Co)", "starting_structure": "a calculated one from the Materials Project"}, "ground_state": {"method": "r²SCAN+U", "program": "dft", "energy_above_hull_meV_per_atom": 59, "magnetic_order": "antiferromagnetic"}, "notes_on_the_results": {"notes": ["Every transition is moved up by 1.03 eV, which makes the least direct gap 2.81 eV, as in HSE06. That is also its band gap.", "The transition across r²SCAN+U's least direct gap is weak: its Kane energy 2|p|²/m is 0.04 eV, as a mean over polarisations. The first transition at that point whose mean Kane energy is 1 eV or more lies 2.45 eV higher.", "Some polarisation reaches 1 per μm at 2.81 eV, and at 2.94 eV all of them do, a spread of 0.13 eV. The first polarisation lies along b and the last at 21° from c, 90° apart.", "Up to 10 eV, the mean ε₂, smoothed by 0.1 eV, has peaks of 2.7 at 3.3 eV, 7.4 at 5.6 eV and 5.3 at 7.3 eV.", "Sunlight (AM1.5G) offers 3.1 mA/cm² above the band gap of 2.81 eV, of which a film 500 nm thick on a mirror, with no reflection at its front, absorbs 3.0. With only the radiative loss of a perfect absorber with that gap, a film's efficiency would be 7.0%."]}, "run_times": {"this_property": ["HSE06 single point with band energies (44 atoms, 25 k-points, bands at 8 k-points, spin-polarised): 78 s on 32 vCPUs (AMD EPYC).", "r²SCAN+U single point with independent-particle optics (44 atoms, 120 k-points, 336 bands, k·p interpolation between the k-points, spin-polarised): 4.8 min on 16 vCPUs (Intel Xeon).", "r²SCAN+U single point with independent-particle optics (44 atoms, 120 k-points, 1 k-point for the optics, 107 empty bands, spin-polarised): 2.6 min on 16 vCPUs (AMD EPYC).", "Together these used 2.7 vCPU-hours."]}}